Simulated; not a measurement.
{"formula": "NaMg4Os2H13", "space_group": "P6_3/mmc", "property": "refractive index and optical absorption", "method": {"name": "r²SCAN by independent particles, moved to HSE06's gap, without excitons, local fields, phonons or spin–orbit coupling", "program": "dft", "known_error": "In our tests on 54 crystals with direct gaps over 1.2 eV, it missed the refractive index measured below the gap by 3% on average, while Abbe numbers were about a quarter too high, and absorption near the edge was often only half the measured."}, "notes": ["If p, d or f levels of Os form a band edge, spin–orbit coupling mixes them, which can brighten a weak or forbidden transition, though not one that parity forbids, and can shrink the spread between polarisations.", "If this gap lies between the filled and the empty d levels of Os, excitations within that shell can absorb light far below it.", "The onsets share the error of HSE06's gap. In our tests on 13 compounds of Ru, Rh or Os without moments, to which it gave under 2.3 eV, HSE06's gap was always wider than the measured one, by 0.35 eV on average.", "The remaining notes are on the crystal's structure and ground state.", "The gap in r²SCAN is typically 20 to 30% too narrow, by our tests.", "With spin–orbit coupling a gap in r²SCAN is usually too narrow, so it needn't be nearer the real one than the gap without."], "caution": "Some of these results are doubtful; see the notes after them.", "values": {"refractive_index_at_long_wavelengths": 2.05, "electronic_permittivity": 4.19, "refractive_index_at_589_nm": 2.09, "refractive_index_at_589_nm_by_polarisation": {"across c": 2.11, "along c": 2.06}, "birefringence_at_long_wavelengths": 0.042, "birefringence_at_589_nm": 0.047, "abbe_number": 32, "onset_of_direct_absorption_at_1_per_μm_eV": 4.83, "onset_above_band_gap_eV": 0.29, "onset_of_direct_absorption_at_10_per_μm_eV": 5.4, "direct_absorption_at_589_nm_per_μm": 0, "efficiency_of_an_ideal_solar_cell_0.5_μm_thick_by_direct_absorption_percent": 0.0}, "structure": {"cell": {"a": 4.679, "c": 19.351}, "sites": [["Na", "2c", "1/3", "2/3", 0.25], ["Mg", "4e", 0, 0, 0.1445], ["Mg", "4f", "1/3", "2/3", 0.5494], ["Os", "4f", "1/3", "2/3", 0.0991], ["H", "2b", 0, 0, 0.25], ["H", "12k", 0.164, 0.328, 0.0489], ["H", "12k", 0.4984, 0.9968, 0.6512]], "relaxed_in": "r²SCAN", "starting_structure": "a guess, made by putting other elements into another crystal's structure, and relaxing or resizing it with learned potentials"}, "ground_state": {"method": "r²SCAN", "program": "dft", "energy_above_hull_meV_per_atom": 0, "magnetic_order": "none"}, "notes_on_the_results": {"notes": ["Every transition is moved up by 0.86 eV, which makes the least direct gap 4.54 eV, as in HSE06. That is also its band gap.", "The transition across r²SCAN's least direct gap, at M, is forbidden or nearly so: its Kane energy 2|p|²/m is under 0.01 eV. The first transition at that point whose mean Kane energy is 1 eV or more lies 1.24 eV higher.", "Some polarisation reaches 1 per μm at 4.81 eV, and at 5.01 eV all of them do, a spread of 0.20 eV. By axis, it is first reached at 4.81 eV across c and 5.01 eV along c.", "Up to 12 eV, the mean ε₂, smoothed by 0.1 eV, has peaks of 9.0 at 8.1 eV and 8.9 at 9.6 eV.", "Spin–orbit coupling, which is left out, narrows the least direct gap by 0.17 eV, and may move the onsets by as much."]}, "run_times": {"this_property": ["HSE06 single point with band energies (40 atoms, 16 k-points, bands at 3 k-points): 18 s on 16 vCPUs (Intel Xeon).", "r²SCAN single point with independent-particle optics (40 atoms, 72 k-points, 207 bands, k·p interpolation between the k-points): 2.1 min on 4 vCPUs (Intel Xeon).", "r²SCAN single point with independent-particle optics (40 atoms, 72 k-points, 1 k-point for the optics, 80 empty bands): 25 s on 4 vCPUs (Intel Xeon).", "Together these used 15 vCPU-minutes."]}}